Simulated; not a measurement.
{"reaction": "[Fe(H₂O)₆]³⁺ + C₂H₂O₂S²⁻ ⇌ [Fe(C₂H₂O₂S)(H₂O)₄]⁺ + 2 H₂O", "what": "Binding of C₂H₂O₂S²⁻, to give Fe(III) with 1 × thioglycolate, at a net charge of +1", "ligand": {"name": "thioglycolate", "as_a_neutral_molecule": "C₂H₄O₂S", "SMILES_without_its_movable_protons,_and_with_its_donors_numbered": "[S-:1]CC([O-:2])=[O:3]"}, "about": "An equilibrium in water at 25 °C and infinite dilution, of the sort that decides what wet etches, cleans and polishes dissolve and keep in solution. A complex here has one central atom, and is given in its lowest form found, with whatever number of bound waters that has. Ions and ligands are crossed to fill series, so many of these species would really precipitate, polymerise or react further, or form too slowly to be seen, and none of that is considered.", "series": ["Binding of C₂H₂O₂S²⁻, to give M(III) with 1 × thioglycolate, at a net charge of +1", "Binding of L, with a charge of −2, to give Fe(III) with 1 × L, at a net charge of +1", "Binding of C₂H₂O₂S²⁻, to give Fe(III) with n × thioglycolate, at a net charge of +3 − 2n"], "method": {"solvent": "There are two models of the water, both inside a continuum. The fuller one gives each solute 12 explicit outer waters, beyond any that are bound to its centre. The other has no outer waters. The continuum has no hydrogen bonds, and hydrates small or highly charged ions too weakly, so without outer waters a reaction that neutralises charge is often too favourable by many powers of ten.", "structures": "The learned potential OrbMol-v2, with a cheap continuum and corrections from DFT, searched the number of bound waters, the donors, the protons' places, the shape and the conformation. The lowest forms were then relaxed in B3LYP-D4 by PySCF, in C-PCM water with SMD's radii, with def2-SVP on H to F, def2-TZVP on heavier atoms (less the main groups' f functions), and diffuse functions on N, chalcogens and halogens. They were ranked by their free energy in ωB97M-V, the main method, less 8 kJ/mol for each bound water, which is our estimate of its gain from outer waters. The lowest was given outer waters, as were any close second and any likely form with one or two more bound waters, which may last only among outer ones. The lowest of those was then taken, by that method and the potential's vibrations, or by DFT's own where those were in doubt. It's used in every method. The model with no outer waters uses the form from which that cluster was begun, which needn't be its own lowest. Except under its clusters, a species is described below as it is with no outer waters.", "outer_waters": "The learned potential searched about 250 arrangements of the outer waters on that form, and B3LYP-D4 relaxed the whole of the likeliest cluster in which the solute keeps its protons and ligands. Its vibrations are from one-sided differences of DFT's forces, less the potential's estimate of their anharmonic error. A solute X has the chemical potential of X(H₂O)₁₂, less that of (H₂O)₁₂ at a twelfth of the liquid's concentration. One minimum so stands for the liquid's many arrangements. Bound waters may come off as it relaxes, which leaves more than 12 outer ones, and those further ones are subtracted at water's own chemical potential. The solute's conformation isn't searched again among the waters, so it may keep an inner hydrogen bond that they would really open. A free ligand, or an ion with only water's ligands, usually has the mean of two or three independent searches. Any CCSD(T) value with outer waters is ωB97M-V's, plus what CCSD(T) changes in the reaction without them, in which each proton is for this counted as H₃O⁺ less H₂O. There is none if a species has another form among the waters.", "free_energies": "All methods share the terms for nuclear motion: a rigid rotor with B3LYP-D4's unscaled harmonic vibrations, from differences of its forces, with Grimme's free-rotor entropy for modes under about 100 cm⁻¹. Small imaginary wavenumbers, which waters' nearly free turns often give, count as real. The terms include the spin's multiplicity and the symmetry number, which for a complex and its clusters is that of its donors on the nearest ideal polyhedron, halved if it's chiral and its ligand isn't. A linear complex has the whole molecule's, if that is larger. Other forms, conformers and orbital degeneracy aren't counted. Solutes are at 1 mol/L, and water is the pure liquid.", "stand_ins": "So it searched again, with a closed-shell element standing in for the centre, for the forms of [Fe(C₂H₂O₂S)(H₂O)₄]⁺. DFT relaxed both results with the real element, and the second was taken if it was clearly lower or a new form.", "energies": "Final energies are single points by PySCF, in the def2-TZVPD basis with density fitting, in SMD's continuum of water at 25 °C, with SMD18's radii for Br and I and at least 2 Å for each metal. Elements past Kr have def2's scalar-relativistic core potentials, and there is no other relativity, no spin–orbit coupling and no counterpoise correction. The second continuum is C-PCM, with 1.2 times the van der Waals radii (1.32 Å for H, and at least 2.4 Å for metals) and no surface tensions. The values in a vacuum are on the same structures. There most ions with two or more negative charges don't bind their last electrons, which only the basis holds in. Open shells are unrestricted. Several fillings of the centre's open shell were tried where its levels lie close.", "water": "With outer waters, a water molecule's chemical potential is the step from (H₂O)₁₂ to (H₂O)₁₃, by the means of about 16 searches of each. Without them, it's that of one molecule in the continuum, at 55.34 mol/L.", "properties": "Charges, spins and Wiberg's bond orders are of ωB97M-V's orbitals in SMD, in intrinsic atomic orbitals that are built on the free atoms' Hartree–Fock orbitals. The frontier levels are that calculation's too, where the lowest empty one is often a diffuse state, and the dipole is about the centre of mass.", "tests": "Of 464 species that were searched again with twice the starts, 13 came out over 14 kJ/mol lower with outer waters, which is 2.5 powers of ten in a constant, and 13 as much higher. The largest fall was 25 kJ/mol. Of 925 searches of outer waters on ions that had several, 1 ended over 25 kJ/mol above their middle one, or the lower of two. Such a stray is left out, but wouldn't be noticed in a complex with a ligand, which nearly always has only one. In 189 reactions with no outer waters, ωB97M-V/def2-QZVPPD was 2.9 kJ/mol from the main method on average (4.2% of their free energies' mean size). In 189 reactions with no outer waters, ωB97M-V by Psi4 was 0.9 kJ/mol from the main method on average (1.3% of their free energies' mean size).", "runs": "The runs below include those on rival forms, whose warnings needn't apply to the forms that are used."}, "results": [{"model": "with 12 outer waters", "equation": "[Fe(H₂O)₆]³⁺ + C₂H₂O₂S²⁻ ⇌ [Fe(C₂H₂O₂S)(H₂O)₄]⁺ + 2 H₂O", "known_error": "Against 553 binding constants that were measured, or follow from measured constants, ωB97M-V's values with 12 outer waters were 2.5 powers of ten off on average (50% of their mean size), with a mean error of +1.8. The other methods' average misses were: PBE0-D3(BJ) 3.3, r²SCAN-D4 2.9, CCSD(T) 2.5 (on 131). Between like-charged cases that differ only in the ion or the ligand, the 2741 changes were off by 67% of their measured mean size, and 92% of the 1754 of a power of ten or more had the right sign. Within one oxidation state, the 2708 changes were off by 67% of their measured mean size, and 92% of the 1736 of a power of ten or more had the right sign. The check of ωB97M-V, whose marks were 2 powers of ten, 50% and 85%, was missed. For the 172 with a ligand that we class, like this one, as binding by two donors, the mean error was +2.3, with a standard deviation of 1.8. For the 22 with this case's charges, the mean error was +1.6, with a standard deviation of 1.7. For the 19 with this ion, the mean error was +2.4, with a standard deviation of 4.2. For the 3 with this ligand, the mean error was +0.9.", "scatter": "Independent searches of one solute's outer waters scatter by about 6 kJ/mol, which here is a standard deviation of about 1.3 in the value.", "log₁₀ K of binding": {"ωB97M-V": 16.9, "PBE0-D3(BJ)": 18.6, "r²SCAN-D4": 18.7}, "agreement": "The 3 methods agree in sign, and span 1.8, or 11% of ωB97M-V's value. They share the structures and the model of the water, whose errors aren't in that spread."}, {"model": "with no outer waters", "equation": "[Fe(H₂O)₆]³⁺ + C₂H₂O₂S²⁻ ⇌ [Fe(C₂H₂O₂S)(H₂O)₄]⁺ + 2 H₂O", "known_error": "Against 553 binding constants that were measured, or follow from measured constants, ωB97M-V's values with no outer waters were 9.3 powers of ten off on average (185% of their mean size), with a mean error of +9.3. The other methods' average misses were: PBE0-D3(BJ) 10.0, r²SCAN-D4 10.1, LC-ωPBE-D3(BJ) 10.4, CCSD(T) 9.1 (on 188). Between like-charged cases that differ only in the ion or the ligand, the 2741 changes were off by 121% of their measured mean size, and 93% of the 1754 of a power of ten or more had the right sign. Within one oxidation state, the 2708 changes were off by 120% of their measured mean size, and 93% of the 1736 of a power of ten or more had the right sign. The check of ωB97M-V, whose marks were 2 powers of ten, 50% and 85%, was missed. For the 172 with a ligand that we class, like this one, as binding by two donors, the mean error was +9.8, with a standard deviation of 4.6. For the 22 with this case's charges, the mean error was +14.4, with a standard deviation of 6.3. For the 19 with this ion, the mean error was +18.2, with a standard deviation of 9.7. For the 3 with this ligand, the mean error was +14.3.", "log₁₀ K of binding": {"ωB97M-V": 40.7, "PBE0-D3(BJ)": 44.1, "r²SCAN-D4": 45.6, "LC-ωPBE-D3(BJ)": 44.7}, "agreement": "The 4 methods agree in sign, and span 4.9, or 12% of ωB97M-V's value. They share the structures and the model of the water, whose errors aren't in that spread.", "in_another_continuum": {"ωB97M-V in C-PCM": 50.2}}], "free_energy's_parts_kJ_per_mol": {"ωB97M-V energy in a vacuum": -2585.3, "ωB97M-V SMD solvation": 2371.5, "B3LYP-D4 nuclear motion, with spin and symmetry": -18.5, "total with no outer waters": -232.4, "ωB97M-V change to the model with outer waters": 135.7, "total with 12 outer waters": -96.6}, "species": [{"species": "[Fe(H₂O)₆]³⁺", "spin": "sextet", "spins_tried": ["sextet"], "ωB97M-V_⟨S²⟩": 8.754, "coordination_number": 6, "shape": "octahedral", "bonds_to_the_centre": [{"donor": "H₂O", "B3LYP-D4_lengths_Å": [2.031, 2.032, 2.033, 2.034, 2.035, 2.036], "ωB97M-V_bond_orders": [0.27, 0.26, 0.27, 0.27, 0.27, 0.27]}], "ωB97M-V_charges_e": {"Fe": 2.03, "H₂O, on average": 0.16}, "ωB97M-V_spin_on_the_centre": 4.42, "most_positive_proton": {"on": "O", "ωB97M-V_charge_e": 0.46, "B3LYP-D4_bond_length_Å": 0.974}, "ωB97M-V_levels_eV": {"highest filled": -12.939, "lowest empty": -2.692}, "ωB97M-V_dipole_D": 3.85, "ωB97M-V_SMD_solvation_energy_kJ_per_mol": -1959.8, "B3LYP-D4_zero_point_energy_kJ_per_mol": 389.2, "symmetry_number": 24, "searched": {"relaxations by the learned potential": 264, "constitutions ranked by DFT": 7, "forms that DFT began to relax": 4}, "its_clusters_with_outer_waters": [{"hydrogen_bonds_given_to_the_outer_waters": 12, "hydrogen_bonds_taken_from_them": 2, "ωB97M-V_charge_on_them_e": 1.03, "B3LYP-D4_bonds_to_the_centre_Å": {"H₂O": [2.023, 2.024, 2.038, 2.044, 2.055, 2.057]}, "ωB97M-V_chemical_potential_less_that_with_no_outer_waters_kJ_per_mol": -102.1}, {"hydrogen_bonds_given_to_the_outer_waters": 12, "hydrogen_bonds_taken_from_them": 1, "ωB97M-V_charge_on_them_e": 1.04, "B3LYP-D4_bonds_to_the_centre_Å": {"H₂O": [2.01, 2.022, 2.025, 2.03, 2.066, 2.083]}, "ωB97M-V_chemical_potential_less_that_with_no_outer_waters_kJ_per_mol": -101.3}, {"hydrogen_bonds_given_to_the_outer_waters": 12, "hydrogen_bonds_taken_from_them": 1, "ωB97M-V_charge_on_them_e": 1.06, "B3LYP-D4_bonds_to_the_centre_Å": {"H₂O": [2.021, 2.022, 2.025, 2.046, 2.066, 2.074]}, "ωB97M-V_chemical_potential_less_that_with_no_outer_waters_kJ_per_mol": -102.6}]}, {"species": "C₂H₂O₂S²⁻", "spin": "singlet", "ωB97M-V_most_negative_donor's_charge_e": -0.82, "ωB97M-V_levels_eV": {"highest filled": -6.967, "lowest empty": 1.146}, "ωB97M-V_dipole_D": 4.04, "ωB97M-V_SMD_solvation_energy_kJ_per_mol": -879.8, "B3LYP-D4_zero_point_energy_kJ_per_mol": 104.7, "symmetry_number": 1, "searched": {"relaxations by the learned potential": 132, "constitutions ranked by DFT": 1, "forms that DFT began to relax": 2}, "its_clusters_with_outer_waters": [{"hydrogen_bonds_given_to_the_outer_waters": 0, "hydrogen_bonds_taken_from_them": 9, "ωB97M-V_charge_on_them_e": -0.71, "ωB97M-V_chemical_potential_less_that_with_no_outer_waters_kJ_per_mol": -62.3}, {"hydrogen_bonds_given_to_the_outer_waters": 0, "hydrogen_bonds_taken_from_them": 9, "ωB97M-V_charge_on_them_e": -0.73, "ωB97M-V_chemical_potential_less_that_with_no_outer_waters_kJ_per_mol": -64.8}, {"hydrogen_bonds_given_to_the_outer_waters": 0, "hydrogen_bonds_taken_from_them": 8, "ωB97M-V_charge_on_them_e": -0.7, "ωB97M-V_chemical_potential_less_that_with_no_outer_waters_kJ_per_mol": -62.7}]}, {"species": "[Fe(C₂H₂O₂S)(H₂O)₄]⁺", "spin": "sextet", "spins_tried": ["sextet"], "ωB97M-V_⟨S²⟩": 8.765, "coordination_number": 6, "shape": "octahedral", "opposite_each_other": ["H₂O and H₂O", "H₂O and carboxyl O of C₂H₂O₂S", "H₂O and thiol S of C₂H₂O₂S"], "bonds_to_the_centre": [{"donor": "carboxyl O of C₂H₂O₂S", "B3LYP-D4_lengths_Å": [1.981], "ωB97M-V_bond_orders": [0.33]}, {"donor": "thiol S of C₂H₂O₂S", "B3LYP-D4_lengths_Å": [2.297], "ωB97M-V_bond_orders": [0.86]}, {"donor": "H₂O", "B3LYP-D4_lengths_Å": [2.122, 2.136, 2.145, 2.179], "ωB97M-V_bond_orders": [0.18, 0.19, 0.19, 0.14]}], "ωB97M-V_charges_e": {"Fe": 1.71, "C₂H₂O₂S": -1.13, "H₂O, on average": 0.11}, "ωB97M-V_spin_on_the_centre": 4.14, "most_positive_proton": {"on": "O", "ωB97M-V_charge_e": 0.444, "B3LYP-D4_bond_length_Å": 0.972}, "ωB97M-V_levels_eV": {"highest filled": -9.146, "lowest empty": -1.922}, "ωB97M-V_dipole_D": 18.62, "ωB97M-V_SMD_solvation_energy_kJ_per_mol": -406.5, "B3LYP-D4_zero_point_energy_kJ_per_mol": 368.6, "symmetry_number": 1, "searched": {"relaxations by the learned potential": 528, "constitutions ranked by DFT": 96, "forms that DFT began to relax": 18}, "B3LYP-D4_harmonic_wavenumbers_cm⁻¹": "36 49 77 98 104 115 135 139 148 150 152 172 195 221 245 253 267 321 328 335 368 378 396 408 441 446 543 561 575 613 625 694 770 875 932 1154 1235 1340 1364 1567 1574 1578 1590 1645 3060 3116 3736 3739 3743 3744 3816 3816 3819 3820", "B3LYP-D4_atoms_Å": "Fe 0.000 0.000 0.000; S -0.634 -1.636 -1.481; C -0.889 -0.559 -2.924; C -0.524 0.909 -2.704; O -0.148 1.264 -1.518; O -0.607 1.695 -3.652; H -0.304 -0.946 -3.773; H -1.949 -0.608 -3.221; O 0.154 -1.321 1.653; O 2.115 -0.225 -0.197; O -1.943 0.438 0.794; O 0.637 1.655 1.267; H -0.497 -1.217 2.367; H 1.023 -1.399 2.082; H 2.477 -1.098 -0.419; H 2.647 0.107 0.546; H -2.711 0.167 0.265; H -2.096 1.370 1.026; H 0.829 2.480 0.792; H 0.046 1.904 1.996", "its_clusters_with_outer_waters": [{"hydrogen_bonds_given_to_the_outer_waters": 8, "hydrogen_bonds_taken_from_them": 3, "ωB97M-V_charge_on_them_e": 0.5, "B3LYP-D4_bonds_to_the_centre_Å": {"carboxyl O of C₂H₂O₂S": [2.0], "thiol S of C₂H₂O₂S": [2.363], "H₂O": [2.029, 2.081, 2.118, 2.125]}, "ωB97M-V_chemical_potential_less_that_with_no_outer_waters_kJ_per_mol": -47.6}], "the_first_cluster's_B3LYP-D4_atoms_Å": "Fe 0.000 0.000 0.000; S -0.424 -1.999 -1.187; C -0.125 -1.368 -2.870; C 0.263 0.106 -2.917; O 0.477 0.714 -1.806; O 0.368 0.669 -4.020; H 0.686 -1.943 -3.344; H -1.024 -1.509 -3.488; O -0.471 -0.821 1.794; O 2.029 -0.419 0.443; O -1.923 0.783 -0.151; O 0.548 1.901 0.774; H -1.257 -0.557 2.346; H 0.111 -1.456 2.287; H 2.247 -1.379 0.396; H 2.261 -0.148 1.374; H -2.711 0.287 0.189; H -2.063 1.742 0.089; H 0.435 2.641 0.125; H -0.034 2.125 1.550; O -2.626 0.068 3.060; H -3.291 -0.174 2.370; H -2.931 -0.329 3.890; O 0.051 3.942 -0.960; H 0.142 3.747 -1.931; H 0.523 4.776 -0.813; O 0.256 3.405 -3.627; H 0.357 2.434 -3.790; H 1.045 3.809 -4.018; O 2.230 -3.161 0.428; H 2.974 -3.708 0.132; H 1.524 -3.284 -0.235; O 1.288 -2.483 2.942; H 1.661 -2.911 2.138; H 1.014 -3.199 3.535; O -4.061 -0.549 0.837; H -4.927 -0.192 0.591; H -3.978 -1.427 0.380; O -3.572 -2.811 -0.558; H -2.646 -2.629 -0.825; H -3.525 -3.636 -0.049; O 5.163 0.165 3.736; H 5.335 0.010 4.678; H 5.717 -0.487 3.278; O -1.036 2.411 2.913; H -1.637 1.641 3.005; H -0.318 2.258 3.577; O 2.502 0.024 3.066; H 3.457 0.028 3.319; H 2.172 -0.880 3.257; O -2.278 3.382 0.469; H -1.529 3.723 -0.070; H -1.924 3.344 1.377; O 1.106 1.893 4.524; H 1.610 1.200 4.028; H 0.904 1.492 5.383"}], "run_times": ["a search by a learned potential (OrbMol-v2, with a cheap continuum), with single points by B3LYP-D4 in C-PCM water in PySCF, 3 runs (3 to 22 atoms): 18 to 140 s each on 8 vCPUs (AMD EPYC, Intel Xeon).", "relaxation of the likeliest forms by B3LYP-D4 in C-PCM water, in PySCF, 2 runs (20 to 22 atoms): 554 to 1,269 s each on 8 vCPUs (AMD EPYC).", "a search by a learned potential (OrbMol-v2, with a cheap continuum), with single points and forces by B3LYP-D4 in C-PCM water in PySCF, 3 runs (22 to 26 atoms): 166 to 1,714 s each on 8 vCPUs (AMD EPYC).", "relaxation of the likeliest forms by B3LYP-D4 in C-PCM water, in PySCF, 2 runs (3 to 7 atoms): 17 to 64 s each on 4 vCPUs (AMD EPYC).", "vibrations by B3LYP-D4 in C-PCM water, in PySCF, 2 runs (3 to 7 atoms): 5 to 63 s each on 4 vCPUs (AMD EPYC).", "def2-TZVPD single points in PySCF, in four functionals in SMD water, and in ωB97M-V also in C-PCM and a vacuum, 11 runs (3 to 23 atoms): 11 to 1,831 s each on 4 vCPUs (AMD EPYC).", "vibrations by B3LYP-D4 in C-PCM water, in PySCF, 2 runs (19 to 20 atoms): 302 to 510 s each on 16 vCPUs (AMD EPYC).", "a search of outer waters by a learned potential (OrbMol-v2, with a cheap continuum), 7 runs (43 to 56 atoms): 372 to 1,194 s each on 32 vCPUs (AMD EPYC, Intel Xeon).", "relaxation with outer waters by B3LYP-D4 in C-PCM water, in PySCF, 6 runs (43 to 55 atoms): 437 to 1,444 s each on 16 vCPUs (AMD EPYC, Intel Xeon).", "vibrations with outer waters by B3LYP-D4 in C-PCM water, in PySCF, 16 runs (43 to 56 atoms): 1,373 to 2,462 s each on 32 vCPUs (AMD EPYC, Intel Xeon).", "def2-TZVPD single points in PySCF, in three functionals in SMD water, 6 runs (43 to 55 atoms): 531 to 1,897 s each on 16 vCPUs (AMD EPYC).", "a search by a learned potential (OrbMol-v2, with a cheap continuum and a closed-shell stand-in for the centre), with single points and forces by B3LYP-D4 in C-PCM water in PySCF (23 atoms): 1,147 s on 8 vCPUs (AMD EPYC).", "relaxation of the likeliest forms by B3LYP-D4 in C-PCM water, in PySCF (23 atoms): 1,112 s on 16 vCPUs (Intel Xeon).", "relaxation with outer waters by B3LYP-D4 in C-PCM water, in PySCF (56 atoms): 1,340 s on 32 vCPUs (Intel Xeon).", "def2-TZVPD single points in PySCF, in three functionals in SMD water (56 atoms): 1,146 s on 32 vCPUs (AMD EPYC)."]}